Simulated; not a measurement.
{"formula": "Ag3F", "space_group": "Pmm2", "property": "optical response and colour of a metal", "method": {"name": "r²SCAN", "program": "dft", "known_error": "In our tests on 21 metals, its reflectance near 633 nm missed the measured one by 4 percentage points in the median, but by 19 to 28 in copper, TiN and AuAl₂, and in an earlier test by 38 in VN."}, "notes": ["The spectrum is that of independent particles, without local fields or spin–orbit coupling. The free electrons' damping isn't calculated, but taken as 0.1 eV. The transitions between bands are smeared by 0.1 eV, and their lifetimes, which would smooth peaks and dips, are left out.", "A reflectance is a flat surface's at normal incidence, and the colour is that of its mirror reflection in daylight. They and ε are means over polarisations. The film is free-standing and has that mean ε, and the sunlight is AM1.5G. The sphere is far smaller than the wavelength, and a value for a range is a mean over photon energy.", "r²SCAN puts the filled d bands of Ag too high, so any transitions from them begin too low, in a true metal by some tenths of an eV.", "The lowest plasmon is taken as the first energy at which ε₁ rises through zero with an ε₂ under 2, or under 5 if that zero is sharp. The strongest peak of energy loss can lie far higher."], "structure": {"cell": {"a": 2.838, "b": 2.881, "c": 7.85}, "sites": [["Ag", "1a", 0, 0, 0], ["Ag", "1b", 0, 0.5, 0.3035], ["Ag", "1c", 0.5, 0, 0.5648], ["F", "1d", 0.5, 0.5, 0.8091]], "relaxed_in": "r²SCAN", "starting_structure": "a calculated one from the Alexandria database"}, "values": {"unscreened_plasma_energy_of_free_electrons_eV": 5.64, "least_unscreened_plasma_energy_over_polarisations_eV": 2.31, "polarisation_of_plasmon_and_onset": "along a", "lowest_plasmon_eV": 2.88, "interband_onset_eV": 2.59, "width_of_clear_window_above_plasmon_eV": 0.0, "reflectance_percent": {"450 nm": 34, "550 nm": 65, "633 nm": 74, "650 nm": 74}, "permittivity_at_633_nm": {"ε1": 0.75, "ε2": 5.6}, "interband_ε2": {"0.5 eV": 0.0, "0.75 eV": 0.02, "1 eV": 0.56, "1.25 eV": 1.2, "1.5 eV": 1.2, "2 eV": 5.4, "3 eV": 6.5, "5 eV": 3.8}, "colour_CIELAB": {"L*": 84, "a*": -1, "b*": 30, "C*": 30}, "sunlight_absorbed_by_an_opaque_piece_percent": 36, "daylight_through_a_10_nm_film_percent": 58, "width_of_hyperbolic_range_eV": 1.26, "absorption_of_a_small_sphere_in_water_um2_per_um3": {"400 to 700 nm": 46, "700 to 1350 nm": 1.9}, "mean_interband_ε2_from_800_to_2500_nm": 0.62}, "ground_state": {"method": "r²SCAN", "program": "dft", "energy_above_hull_meV_per_atom": 87, "magnetic_order": "none"}, "notes_on_the_results": {"notes": ["The free electrons' plasma energy is 5.64 eV (6.8 along a, 6.6 along b and 2.3 along c). The plasmon is given for light polarised along a, where the crystal conducts best. With the transitions between bands, the lowest plasmon lies at 2.88 eV, where that polarisation's ε₁ rises through zero and ε₂, with the free electrons' part, is 1.6. By axis, the lowest plasmons are: 2.88 eV along a, none under 8 eV (a zero at 2.83 eV is too damped) along b and 0.68 eV along c.", "Up to 8 eV, the mean ε₂ of the transitions between bands has a local peak of 8.4 at 2.8 eV. For light polarised along a, the ε₂ of the transitions between bands first reaches 1 at 2.59 eV. It is over 1 at the plasmon, so no clear window, in which it would stay under 1, opens there.", "At 633 nm, by axis, ε is −6.9 + 0.90i along a, −6.9 + 1.7i along b and 16 + 14i along c. Depending on the polarisation, it reflects 92% along a, 85% along b and 44% along c, a contrast of 48 points.", "Between 0.5 and 5 eV, a small sphere of it in water absorbs with its most prominent peak at 2.29 eV, where its cross-section for each volume is 142 μm² per μm³ and ε is −3.5 + 0.89i for the polarisation that absorbs most. The sphere's plasmon needs ε₁ near −3.5 and a small ε₂.", "From 0.73 eV to 1.99 eV the crystal is hyperbolic: ε₁ is negative for one polarisation and positive for another, and in both larger in size than ε₂. The loss matters least at 1.58 eV, where ε is −14 + 1.4i along a, −13 + 3.7i along b and 16 + 1.6i along c. Its lower end is set by the positive ε₁, and just beyond it ε is 1.3 + 1.4i along c. Its upper end is set by the positive ε₁, and just beyond it ε is 15 + 15i along c."]}, "run_times": {"this_property": ["r²SCAN single point with independent-particle optics (4 atoms, 880 k-points, 440-point k-mesh for the optics, 53 bands, k·p interpolation between the k-points): 47 s on 4 vCPUs (Intel Xeon)."]}}